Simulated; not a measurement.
{"formula": "Zr12AgIn3", "space_group": "P4/mmm", "property": "optical response and colour of a metal", "method": {"name": "r²SCAN", "program": "dft", "known_error": "In our tests on 21 metals, its reflectance near 633 nm missed the measured one by 4 percentage points in the median, but by 19 to 28 in copper, TiN and AuAl₂, and in an earlier test by 38 in VN."}, "notes": ["The spectrum is that of independent particles, without local fields or spin–orbit coupling. The free electrons' damping isn't calculated, but taken as 0.1 eV. The transitions between bands are smeared by 0.1 eV, and their lifetimes, which would smooth peaks and dips, are left out.", "A reflectance is a flat surface's at normal incidence, and the colour is that of its mirror reflection in daylight. They and ε are means over polarisations. The film is free-standing and has that mean ε, and the sunlight is AM1.5G. The sphere is far smaller than the wavelength, and a value for a range is a mean over photon energy.", "The lowest plasmon is taken as the first energy at which ε₁ rises through zero with an ε₂ under 2, or under 5 if that zero is sharp. The strongest peak of energy loss can lie far higher. Over 8 eV ε₁ often grazes zero, so the plasmon can be many eV wide, and another zero could have counted. Its energy hasn't been tested against measurement."], "structure": {"cell": {"a": 4.45, "c": 17.794}, "sites": [["Zr", "1a", 0, 0, 0], ["Zr", "1b", 0, 0, 0.5], ["Zr", "2g", 0, 0, 0.2476], ["Zr", "4i", 0, 0.5, 0.1225], ["Zr", "4i", 0, 0.5, 0.3744], ["Ag", "1c", 0.5, 0.5, 0], ["In", "1d", 0.5, 0.5, 0.5], ["In", "2h", 0.5, 0.5, 0.2474]], "relaxed_in": "r²SCAN", "starting_structure": "a calculated one from the Alexandria database"}, "values": {"unscreened_plasma_energy_of_free_electrons_eV": 3.09, "least_unscreened_plasma_energy_over_polarisations_eV": 3.0, "polarisation_of_plasmon_and_onset": "none, as they are those of the mean ε", "lowest_plasmon_eV": 15.75, "interband_onset_eV": null, "reflectance_percent": {"450 nm": 51, "550 nm": 57, "633 nm": 60, "650 nm": 61}, "permittivity_at_633_nm": {"ε1": -6.1, "ε2": 19}, "interband_ε2": {"0.5 eV": 67, "0.75 eV": 70, "1 eV": 51, "1.25 eV": 40, "1.5 eV": 31, "2 eV": 19, "3 eV": 14, "5 eV": 5.9}, "plasmonic_quality_−ε1/ε2_at_633_nm": 0.32, "colour_CIELAB": {"L*": 80, "a*": 0, "b*": 5, "C*": 5}, "sunlight_absorbed_by_an_opaque_piece_percent": 37, "daylight_through_a_10_nm_film_percent": 24, "width_of_hyperbolic_range_eV": 0.0, "absorption_of_a_small_sphere_in_water_um2_per_um3": {"400 to 700 nm": 16, "700 to 1350 nm": 4.1}, "mean_interband_ε2_from_800_to_2500_nm": 52}, "ground_state": {"method": "r²SCAN", "program": "dft", "energy_above_hull_meV_per_atom": 30, "magnetic_order": "none"}, "notes_on_the_results": {"notes": ["The free electrons' plasma energy is 3.09 eV (3.1 across c and 3.0 along c). The mean ε₁ first rises through zero at 0.59 eV, but with an ε₂ of 72 that is too damped to count as a plasmon. The lowest zero that is sharp, or has little loss, is the plasmon at 15.75 eV.", "Up to 8 eV, the mean ε₂ of the transitions between bands has a local peak of 8.6 at 7.0 eV. It is already over 1 at 0.3 eV, the lowest energy that is looked at, so no onset is given. A clear window, in which it stays under 1 just above the plasmon, is looked for only where the plasmon lies under 5 eV.", "The absorption of a small sphere of it in water has no strong, clear peak between 0.5 and 5 eV, but rises to 84 μm² per μm³ by 5 eV. The sphere's plasmon needs ε₁ near −3.5 and a small ε₂.", "From 6.24 eV to 6.35 eV, ε₁ is negative for one polarisation and positive for another, and that is the widest of several such stretches. But to count as hyperbolic it has to be larger in size than ε₂ in both, and no such range is 0.05 eV wide. Within that stretch it comes nearest at 6.28 eV, where ε is −0.71 + 6.1i across c and 0.21 + 6.2i along c."]}, "run_times": {"this_property": ["r²SCAN single point with independent-particle optics (16 atoms, 196 k-points, 98-point k-mesh for the optics, 263 bands, k·p interpolation between the k-points): 5.5 min on 4 vCPUs (Intel Xeon)."]}}